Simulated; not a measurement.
{"formula": "Hf3ZrO8", "space_group": "P-1", "property": "orbital make-up of the electronic states", "method": {"name": "r²SCAN, with Löwdin's projections of the states", "program": "our DFT code", "known_error": "In our tests on 61 crystals, our DFT code and VASP agreed within 0.05 eV on a centre and 1 point on a share nine times in ten, but another choice of orbitals often changes a share by 10 to 60% of itself, and typically moves a centre by 0.1 eV, or by 0.3 for an early metal's d and 0.7 for a metal's p."}, "notes": ["Our DFT code projects the states on free atoms' orbitals, made orthogonal by Löwdin's method, and our own script averages over energy, so counts and shares are approximate.", "A shell's centre is the mean energy of the middle 80% of its filled states, over all its element's atoms, and its marks are the means around their 10% and 90% points. Its count includes its share of the bonds, so a formally empty shell has one too.", "What a shell has below the lowest energy that is counted, as in the 2s bands of N, O and F, is left out, so its count can be short.", "Energies are from the valence-band top, and states are counted down to −12 eV. A shell may have gaps between its marks, so its centre is a mean and needn't be a level. Weight in a distant band can pull a mark far out, and the centre too.", "The shares of the highest filled and the lowest empty state are means over any states that are degenerate with them. Those within 0.3 eV can differ, since a flatter band nearby can outweigh that state.", "The rest of the states lies in shells that aren't named, such as most elements' outer s, or in no orbital, as between the atoms. Most metals' empty p shells aren't projected on, so their neighbours' counts and shares take in part of that weight.", "These states are calculated without spin–orbit coupling, which would split Hf 5d.", "The remaining notes are on the crystal's structure and ground state.", "The gap in r²SCAN is typically 20 to 30% too narrow, by our tests."], "values": {"filled_shells": {"Hf 5d": {"electrons_per_atom": 1.7, "centre_eV": -3.39, "lower_mark_eV": -4.7, "upper_mark_eV": -1.4}, "Zr 4d": {"electrons_per_atom": 1.7, "centre_eV": -3.34, "lower_mark_eV": -4.7, "upper_mark_eV": -1.4}, "O 2p": {"electrons_per_atom": 4.9, "centre_eV": -2.38, "lower_mark_eV": -4.5, "upper_mark_eV": -0.7}}, "shares_within_0.3_eV_of_the_valence_band_top_percent": {"O 2p": 97, "Hf 5d": 1, "the rest": 2}, "shares_within_0.3_eV_of_the_conduction_band_bottom_percent": {"Hf 5d": 44, "Zr 4d": 41, "O 2p": 11, "the rest": 4}, "shares_of_the_highest_filled_state_percent": {"O 2p": 99, "the rest": 1}, "shares_of_the_lowest_empty_state_percent": {"Hf 5d": 50, "Zr 4d": 36, "O 2p": 10, "the rest": 4}}, "structure": {"cell": {"a": 5.124, "b": 5.304, "c": 10.385, "alpha": 89.94, "beta": 89.92, "gamma": 80.54}, "sites": [["Hf", "2i", 0.2232, 0.2082, 0.4791], ["Hf", "2i", 0.2236, 0.2084, 0.9794], ["Hf", "2i", 0.2244, 0.7089, 0.7712], ["Zr", "2i", 0.224, 0.7088, 0.2711], ["O", "2i", 0.0497, 0.9791, 0.1281], ["O", "2i", 0.0504, 0.4769, 0.1206], ["O", "2i", 0.0526, 0.9777, 0.6284], ["O", "2i", 0.0536, 0.4797, 0.6207], ["O", "2i", 0.4289, 0.3458, 0.8335], ["O", "2i", 0.4303, 0.342, 0.3333], ["O", "2i", 0.4306, 0.844, 0.4175], ["O", "2i", 0.4314, 0.8451, 0.9164]], "relaxed_in": "r²SCAN", "starting_structure": "an ordered model of a disordered alloy, made by putting other elements into a structure from the Materials Project or the Crystallography Open Database and relaxing it with the learned potential PET-OMat"}, "ground_state": {"method": "r²SCAN", "program": "our DFT code", "energy_above_hull_meV_per_atom": 0, "magnetic_order": "none"}, "run_times": {"this_property": ["Our DFT code, r²SCAN single point with density of states (24 atoms, 75 k-points, 726-point k-mesh for the density of states): 93 s on 16 vCPUs (AMD EPYC)."]}}